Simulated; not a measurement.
{"formula": "NaAlO2", "space_group": "P4_12_12", "property": "large polarons", "method": {"name": "r²SCAN, by Fröhlich's model and Feynman's solution of it, from the band masses, the Born charges and the vibrations at Γ", "program": "dft", "known_error": "In our tests on six simple semiconductors and halides, the electrons' coupling lay within 20% of the value that follows from measurements in five (listed by Devreese, arXiv:cond-mat/0004497) and was half of it in CuCl (whose measured phonon we took from memory), and holes, edges of d or f bands and compounds of Pb, Bi or Po weren't tested."}, "notes": ["Masses are in electron masses, at the polar phonons' energy from each band edge, and α is the Fröhlich coupling. The model leaves out short-range forces, which can trap a carrier whatever its α.", "The remaining notes are on the crystal's structure and ground state.", "The gap in r²SCAN is typically 20 to 30% too narrow, by our tests."], "caution": "Some of these results are doubtful; see the notes after them.", "values": {"electron_frohlich_coupling": 2.4, "electron_polaron_binding_meV": 158, "electron_polaron_mass_m_e": 0.71, "hole_frohlich_coupling": 6.15, "hole_polaron_binding_meV": null, "hole_polaron_mass_m_e": null, "mean_longitudinal_polar_phonon_meV": 64}, "structure": {"cell": {"a": 5.308, "c": 7.055}, "sites": [["Na", "4a", 0.2069, 0.2069, 0], ["Al", "4a", 0.8092, 0.8092, 0], ["O", "8b", 0.1336, 0.7702, 0.9523]], "relaxed_in": "r²SCAN", "starting_structure": "a calculated one from the Materials Cloud three-dimensional crystals database, as copied in the data set Massive Atomic Diversity"}, "ground_state": {"method": "r²SCAN", "program": "dft", "energy_above_hull_meV_per_atom": 0, "magnetic_order": "none"}, "notes_on_the_results": {"notes": ["ε∞ is 2.48 and ε₀ is 6.03, and 1/ε∞ − 1/ε₀, as a mean over directions, is 0.236. The longitudinal polar modes that screen most lie between 22 and 115 meV. One mean stands for them only roughly.", "Electrons, at Γ: the conductivity mass is 0.44, and α uses ⟨√m⟩² = 0.44. Summed over the polar modes, α is 2.40, and with a mean phonon of 64 meV the length √(ħ/2mω) is 11.6 Å. The polaron is bound by 158 meV, and its mass is 0.71.", "Holes, at Γ: the conductivity mass is 2.8, and α uses ⟨√m⟩² = 2.9. Summed over the polar modes, α is 6.15, and with a mean phonon of 63 meV the length √(ħ/2mω) is 4.6 Å. The polaron is bound by 438 meV, and its mass is 21. The polaron's binding and mass count as no value, since so strongly coupled a carrier may well trap itself and hop, which a large polaron's model doesn't describe."]}, "run_times": {"this_property": ["r²SCAN DFPT Γ-point phonons, permittivity and Born charges with their ground state (16 atoms, 54 k-points, further k-points of its own for the field's response): 18 s on 16 vCPUs (AMD EPYC).", "r²SCAN single point with band energies (16 atoms, 54 k-points, bands at 49 k-points): 24 s on 4 vCPUs (Intel Xeon).", "Together these used 6.4 vCPU-minutes."]}}